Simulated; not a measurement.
{"formula": "Li3AlN2", "space_group": "Ia-3", "property": "point defect", "of": {"defect": "Li vacancy"}, "method": {"name": "HSE06 supercell at one k-point, with the atoms held where r²SCAN left them after a search in PBEsol, and corrected for its size", "program": "VASP 6.6.1, with our DFT code for the band gap and the permittivities, and pydefect 0.10.1 for the correction", "known_error": "This sort of defect wasn't checked systematically, but donors' levels deeper than 0.1 eV were 0.3 eV from measured ones on average, and anion vacancies' 0.5 eV; it binds localised holes less deeply than our study in r²SCAN, by up to 2 eV in the widest gaps."}, "notes": ["Charges from +1 to −1 were calculated, in a supercell of 96 atoms whose images lie 9.4 Å apart. There, at one mean-value k-point, away from Γ, VASP relaxed seven defect structures with PBEsol, and then, with r²SCAN, the best at each charge that the defect held. A relaxation stops, often at its first step in the second functional, once it is predicted to gain under 4 meV more in the first or 8 meV in the second, and that gain is counted. One that runs out of steps may have up to 50 meV left. The size correction (after Kumagai and Oba) uses a static permittivity of 9.0.", "The remaining notes are on the crystal's structure and ground state.", "The gap in r²SCAN is typically 20 to 30% too narrow, by our tests."], "caution": "Some of these results are doubtful; see the notes after them.", "structure": {"cell": {"a": 9.425}, "sites": [["Li", "48e", 0.1112, 0.1515, 0.3757], ["Al", "16c", 0.1154, 0.1154, 0.1154], ["N", "8a", 0, 0, 0], ["N", "24d", 0.217, 0, 0.25]], "relaxed_in": "r²SCAN", "starting_structure": "a measured one from the Crystallography Open Database"}, "values": {"host_band_gap_eV": 4.15, "stable_charges": [0, -1], "further_charges_may_be_stable": true, "transition_levels": [{"charges": "0/-1", "above_valence_band_eV": null, "below_conduction_band_eV": null}]}, "ground_state": {"method": "r²SCAN", "program": "our DFT code", "energy_above_hull_meV_per_atom": 0, "magnetic_order": "none"}, "notes_on_the_results": {"notes": ["VASP then ran HSE06 on two of the defect's structures and on the perfect cell, with the atoms held. Those are the states that were stable in r²SCAN or might become so, and the hybrid hasn't tested any other charge. The valence-band top is the perfect cell's highest level, moved by r²SCAN's step from its k-point to the true top, and the gap of 4.1 eV is HSE06's by our DFT code.", "As the Fermi level rises through the gap, the defect's charge goes from 0 to −1. (0/−1) isn't settled: at a charge of 0, the study in r²SCAN, with self-interaction taken out, traps its hole, and the hybrid binds it less than that study does, and by under 0.6 eV if at all, on a structure from that study. It isn't known whether the defect can turn positive.", "Counting from the valence-band top, the study from r²SCAN's energies, in the same gap, has (0/−1) at 0.92 eV. That study's energy at a charge of 0 isn't plain r²SCAN's, whose self-interaction tends to spread a carrier. The trapped hole's energy is taken from its orbital, as calculated in the same structure without that carrier.", "At a charge of −1, its 4 nearest N (at first 2.05 to 2.15 Å away) move about 0.1 Å outwards, its 4 nearest Li (at first 2.26 Å away) move about 0.3 Å inwards, and its nearest Al (at first 2.48 Å away) moves about 0.05 Å inwards.", "With self-interaction taken out, the study in r²SCAN traps a hole 0.92 eV from the valence-band top, at a charge of 0. Methods can differ by half an eV or more on such a carrier, even on one structure.", "These further numbers aren't settled. A state at a charge of 0 isn't counted, since a carrier is bound less than in r²SCAN with its self-interaction taken out. If it is counted, then by HSE06's own states, at 0 and −1, (0/−1) lies 0.57 eV above the valence-band top. The energy of so spread a hole depends on the cell. At its one k-point, the perfect crystal's highest filled level lies 0.04 eV below the valence-band top, and the hole gains up to 0.16 eV by exchange with itself.", "No starting structure put a second hole into the first one's distortion, so a state with two may lie lower than any here, which would deepen its level or add one.", "HSE06 often makes so wide a gap too narrow, by a few tenths of an eV or, in the widest, by over 2 eV, so levels may lie further from one edge or both than is given, and one just inside the true gap may be missed."]}, "run_times": {"this_property": ["Our DFT code, r²SCAN single point (48 atoms, 3×3×3 k-mesh): 11 s on 4 vCPUs (Intel Xeon Platinum 8488C).", "Our DFT code, HSE06 single point with band energies (48 atoms, 3×3×3 k-mesh, bands at 2 k-points): 88 s on 16 vCPUs (Intel Xeon).", "Our DFT code, r²SCAN single point with band energies (48 atoms, 4×4×4 k-mesh, bands at 4 k-points): 7 s on 16 vCPUs (Intel Xeon).", "Our DFT code, r²SCAN DFPT Γ-point phonons, permittivity and Born charges with their ground state (48 atoms, 3×3×3 k-mesh, further k-points of its own for the field's response): 2.5 min on 4 vCPUs (Intel Xeon 6975P-C).", "pydefect, finite-size charge corrections, 14 runs: 2 to 4 s each on 4 vCPUs (AMD EPYC), summing to 34 s.", "Its runs, timed or not, include those on the perfect crystal, and the semilocal search for the defect's structures."]}}